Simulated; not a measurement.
{"formula": "Cs2Ce2Se5", "space_group": "Cmce", "property": "orbital make-up of the electronic states", "method": {"name": "r²SCAN+rVV10, with Löwdin's projections of the states", "program": "our DFT code", "known_error": "In our tests on 61 crystals, our DFT code and VASP agreed within 0.05 eV on a centre and 1 point on a share nine times in ten, but another choice of orbitals often changes a share by 10 to 60% of itself, and typically moves a centre by 0.1 eV, or by 0.3 for an early metal's d and 0.7 for a metal's p."}, "notes": ["Our DFT code projects the states on free atoms' orbitals, made orthogonal by Löwdin's method, and our own script averages over energy, so counts and shares are approximate.", "A shell's centre is the mean energy of the middle 80% of its filled states, over all its element's atoms, and its marks are the means around their 10% and 90% points. Its count includes its share of the bonds, so a formally empty shell has one too.", "Energies are from the valence-band top, and states are counted down to −12 eV, or −17 for Cs 5p, Ce 5d and Se 4p. A shell may have gaps between its marks, so its centre is a mean and needn't be a level. Weight in a distant band can pull a mark far out, and the centre too.", "The shares of the highest filled and the lowest empty state are means over any states that are degenerate with them. Those within 0.3 eV can differ, since a flatter band nearby can outweigh that state.", "The rest of the states lies in shells that aren't named, such as most elements' outer s, or in no orbital, as between the atoms. Most metals' empty p shells aren't projected on, so their neighbours' counts and shares take in part of that weight.", "The empty d shell of Cs isn't projected on, so the other atoms' shares take in part of that weight.", "The d shell of Ce is wide enough to take in part of the neighbours' states, so its weight in the filled states can be too high.", "These states are calculated without spin–orbit coupling, which would split Ce 4f, Cs 5p and Se 4p.", "The remaining notes are on the crystal's structure and ground state.", "r²SCAN leaves the 4f electron of trivalent Ce at the Fermi level, which can make an insulator a metal. A partly filled 4f shell has several states in r²SCAN, and a calculation can end in one that is up to 0.1 eV per atom above the lowest."], "caution": "The crystal's structure or ground state is in some doubt; see the notes after the results.", "structure": {"cell": {"a": 17.306, "b": 8.057, "c": 8.064}, "sites": [["Cs", "8d", 0.208, 0, 0], ["Ce", "8f", 0, 0.1643, 0.3361], ["Se", "4a", 0, 0, 0], ["Se", "16g", 0.1049, 0.1437, 0.6436]], "relaxed_in": "r²SCAN+rVV10", "starting_structure": "a calculated one from the Alexandria database"}, "values": {"filled_shells": {"Cs 5p": {"electrons_per_atom": 6.0, "centre_eV": -8.37, "lower_mark_eV": -8.7, "upper_mark_eV": -8.2}, "Ce 5d": {"electrons_per_atom": 2.1, "centre_eV": null, "lower_mark_eV": null, "upper_mark_eV": -1.0}, "Ce 4f": {"electrons_per_atom": 1.1, "centre_eV": -0.9, "lower_mark_eV": -2.1, "upper_mark_eV": -0.2}, "Se 4p": {"electrons_per_atom": 4.6, "centre_eV": -1.84, "lower_mark_eV": -3.2, "upper_mark_eV": -0.5}}, "shares_within_0.3_eV_of_the_valence_band_top_percent": {"Se 4p": 74, "Ce 4f": 21, "Ce 5d": 2, "the rest": 3}, "shares_within_0.3_eV_of_the_conduction_band_bottom_percent": {"Ce 4f": 97, "Se 4p": 1, "Ce 5d": 1, "the rest": 1}, "shares_of_the_highest_filled_state_percent": {"Se 4p": 66, "Ce 4f": 31, "the rest": 2}, "shares_of_the_lowest_empty_state_percent": {"Ce 4f": 92, "Ce 5d": 7, "the rest": 1}}, "ground_state": {"method": "r²SCAN+rVV10", "program": "our DFT code", "energy_above_hull_meV_per_atom": 45, "magnetic_order": "none"}, "notes_on_the_results": {"notes": ["Part of Ce 5d lies far down, among the s bands, which pull its lower mark down to −11.7 eV, and can pull its centre too, which comes out at −3.27 eV, so neither is given as a value.", "The highest energy at which Cs 5p holds most of the states is −8.06 eV, and the next band begins 4.25 eV above that.", "The remaining notes are on the crystal's structure and ground state.", "At its size, the gap in r²SCAN+rVV10 is typically 20 to 40% too narrow, by our tests, and can be under half the real one.", "Its Ce comes out tetravalent, with no moment, which is doubtful in a compound without N, O, F or Cl: in our tests Ce was trivalent in all 30 such compounds that had a gap and a measured structure, though most of their formulas ask for that. So the real crystal, if it exists, may have moments on Ce, and then a narrower gap or none, whatever the method's usual error."]}, "run_times": {"this_property": ["Our DFT code, r²SCAN+rVV10 single point with density of states (18 atoms, 4×4×4 k-mesh, 448-point k-mesh for the density of states): 98 s on 16 vCPUs (Intel Xeon)."]}}